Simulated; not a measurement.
{"film": "NiSi", "face": "NiSi(010)", "precursor": "Ni(iPr-amd)2", "co_reactants": ["SiH4"], "abbreviations": {"HiPr-amd": "N,N'-diisopropylacetamidine, C8H18N2", "iPr-amd": "N,N'-diisopropylacetamidinate, C8H17N2"}, "about": "A calculated cycle of thermal atomic layer deposition (ALD), in growth on one face of the film itself, so it says nothing of nucleation on another material. Its values are calculated, and use a measurement only where they say so. The precursor and the process may never have been tried, and volatility wasn't calculated. * marks an adsorbed species, (g) a gas and (s) a solid. Formulas show which atoms are joined, and no multiple bonds.", "caveat": "In rev-vdW-DF2's tests of this slab with Cl, CO and an adatom, a finer k-mesh than the energies' moved an energy of adsorption by up to 0.01 eV (0.9%), a wider cell (where the site was the same) by 0.05 eV (3.9%), and more held layers by 0.03 eV (2.3%), where the percentages are of those energies' mean size. Large adsorbates in the wide cell also shift the top atoms sideways, by up to 0.5 Å, which those tests don't cover. ", "series": ["Thermal ALD on NiSi(010) with SiH4, in which the metal's precursor changes", "Thermal ALD on NiSi(010) from Ni(iPr-amd)2, in which the co-reactant changes", "Thermal ALD from Ni(iPr-amd)2 and SiH4, in which the film or its face changes"], "conditions": "Ni(iPr-amd)2 at 10 Pa for 2 s, then SiH4 at 100 Pa for 10 s, each followed by 5 s in vacuum.", "method": {"slab": "The slab was cut from the crystal at rev-vdW-DF2's lattice (a = 5.156, b = 3.364, c = 5.600 Å), and is 6.7 Å thick, with its lowest 40% of atoms held and Ni and Si outermost. In rev-vdW-DF2 its surface energy is 16% above that of the lowest face that was tried, (111), at chemical potentials midway between those of the film's equilibria with its two neighbouring solids.", "dft": "Plane-wave PAW DFT in our DFT code. Each adsorbed fragment and each step was calculated alone on a slab about 11 to 14 Å wide. Learned potentials proposed poses and paths, and rev-vdW-DF2 gave the structures and the adsorbates' harmonic vibrations. r²SCAN+rVV10, optB88-vdW and RPBE are single points on those. optB88-vdW is close kin to rev-vdW-DF2, so their agreement shows little. RPBE has no dispersion, and can leave a molecule unbound on those structures, which acts as a false barrier to its landing, so its kinetics means little for bulky precursors.", "network": "The steps were listed by rule: the loss of each ligand, the scissions of small fragments, chosen transfers of H and of ligands, and the ways to volatile products. A step outside that list may be faster. A metal complex or silane that any of our cycles doses is taken only in the pose in which it lands, even where a step makes it on the face. Some have a form that is lower by 0.2 to about 2 eV, so such a step can be far too slow. A larger ligand breaks down only by the one or two routes that a rough search with the learned potential PET-MAD found easiest, and takes H in one order. That choice matters: for one Ru precursor, adding other cycles' carbon fragments cut the growth 7 to 600 times, and the precursor's own deposition thousands of times.", "rates": "Harmonic transition-state theory, on the adsorbates' own modes less a saddle's lowest, with those under 50 cm⁻¹ raised to that, and ideal gases with their full entropy. There's no tunnelling, and equivalent paths count once. Diffusion and a molecule's landing in its adsorbed state are assumed to have no barrier. An atom joins or leaves a solid, with no barrier, as a bare adatom. On a flat face a lone one usually lies well above the solid, so the last ligand may leave more easily at a real step or island. A metal atom can also do so with one of the face's O, as at a kink, and in a further run with one halogen. Either can give etching, which may or may not be real. Where DFT's layers of a compound film's own elements, or of Al or Zn, gather into islands, atoms also pass straight between those and the solids, which can speed etching as well as growth, though a step's values are a lone adatom's. Other atoms first have to leave theirs.", "simulation": "Our own mean-field rate equations, with 15 sites a nm² and nothing fitted to measurements, ran from the clean face for up to 100 cycles. Residues can go on building up for thousands, so even a growth that isn't marked as still changing may later fall, or stop. By-products never return, one with a metal, Si or B but no C or H leaves no faster than its vapour pressure in that functional allows (where it isn't also a reactant, and the calculated solids and 100 Pa of O2 can make it up; RPBE's is often many powers of ten above the others', and can give false etching), and the face keeps its structure. In a cycle, residues stay on top and block the face, and a solid that their chemical potentials favour is only noted. The precursor was also run by itself, on the steps that all its cycles on this face share, and once more with its metal's carbides, nitrides, oxides and phosphides free to grow and one atomic layer of the film within reach. Any carbon of its own can also become graphite, with no barrier, in a third such run, and in no other. In those three its own O, and its N except on a nitride, are crowded as its other fragments are. No other solid has a surface of its own, so the model can miss the growth of an oxide that ends a real window. The cycles ended sooner only where they repeated exactly, or were very slow to integrate. Any others are marked as still changing if their deposit varied by over 5% plus 0.005 atoms a nm² in the last 30, unless they swing. A swing's mean can depend on the time steps. The metal and each calculated compound of the film's two elements can grow, with no barrier to nucleation or to mixing, though a bare metal atom reaches a compound only through its pure solid, and one atomic layer of the earlier film can react in each cycle, or in the whole of a reactant's run by itself. Many windows rest on that depth. Si or B that nothing takes up stays adsorbed, so its dose limits itself by assumption. Bare foreign adatoms that are under 1e-20 a site name no solid, unless the face also holds islands of them, or bare carbon chains.", "crowding": "A fragment's binding weakens as in DFT's layers of it, or of one with the same two or more atoms other than H, and steeply beyond the densest, which a small cell can make too sharp for a large ligand. Any other, and NH3, is raised by the layer's spreading pressure times its van der Waals footprint, and if it's volatile by at most its binding. Any attraction in DFT's layers is left out, unless single atoms gather into islands. A gas with a calculated vapour pressure counts as volatile above 1e-4 Pa, a sharp switch that can itself start or stop the growth. Only this cycle's own layers lend their curves, so another cycle on this face may crowd the same fragment differently. A molecule that may lie on top of the layer takes almost no room, so one that evaporates slowly can pile up past a layer. A metal complex's saddle is raised as its reactants are, and any other by the mean of its two sides. There are no hydrogen bonds between unlike species, so NH3 and H2O are hindered too much. In 5678 of our rev-vdW-DF2 calculations of a fragment or a saddle in a layer of another, made after this rule was chosen, the mean rise was 0.52 eV, and 0.80 eV by this rule, whose mean error was 0.50 eV (77% of the rises' mean size). 40% of those layers were of O, CO, Cl or F, and 75% on pure metals. A full layer can jam, since a step's products need their whole size in it, which can give a false lack of growth. Growth can be very sensitive to those sizes: making one residue 7% smaller cut one cycle's a hundredfold, and giving fragments that differ only in H their own sizes, in place of one, moved some onsets by over 200 K, in several functionals alike. The model also assumes that H crowds only H, that bare metal atoms crowd only each other, that a co-reactant's own O, N, halogen, Si, B, Al or Zn species crowd only each other (but for O beside a halide or oxide precursor), and that all the rest crowd each other. In DFT's layers those groups do crowd each other. The assumption stands in for a real layer's defects and for reactions on top of it, so the groups' amounts can add up to more than a real face holds. One further run has a single group. Where a layer was calculated in two cells, and its lone fragment binds more strongly in the wider one than in the narrower, that gain is left out, as is any smaller repulsion."}, "checks_against_measurements": ["This model missed our pass mark against published processes (70% of each outcome right, and temperatures within 50 K, better than guessing their median and 75% in order). So did an earlier version, whose cases guided its changes. It ran at its own doses, on flat faces, and is fitted to no case, but wasn't built blind to any. Growth counted, self-limited or not, at any temperature that the paper tried, unless one foreign solid stayed favoured. The figures are rev-vdW-DF2's. Its new cases are too few for a pass. Of 6 processes that grew the metal, it grew it in 3, but all of those are just old cases with one more dose. In 6 that grew an oxide or a nitride, it grew no metal, but nothing else either. For 7 precursors, its temperatures of decomposition were a mean 219 K from the published ones (42% of the absolute temperature; +162 K with its sign), or 120 K (23%; +40 K) if their carbon can become graphite, against 85 K for guessing their median. Many of the published ones are only upper bounds, and one is disputed. On the old cases, which are no test of the changes, it grew the metal in 19 of the 24 that did (RPBE in 4, and rev-vdW-DF2 in 2 if every adsorbate crowds every other), and wrongly in 3 of the 11 that didn't. It was off by 78 K (16%; +58 K) in 18 lowest reported temperatures of growth, against 47 K for guessing, and by 267 K (50%; +255 K) in 8 of decomposition, or 126 K (24%; +37 K) with graphite, against 86 K. Temperatures outside 50 to 650 °C count as those ends, and without graphite 9 of the 15 precursors didn't decompose below 650 °C. Most of the processes that grew the metal burn the ligands of Ru, Rh or Ir, and none confirms the model's growth from a chloride, or of a silicide or an aluminide.", "The model also missed our pass mark on published processes for Co, Cu, Ni, Pt, W and four nitrides, with no silicide or aluminide among them. They were listed beforehand, but the model was then changed after runs on closely related cycles, and a few weren't calculated. In rev-vdW-DF2 it grew the metal in 13 of 15 that did (7 if every adsorbate crowds every other, and 4 in RPBE), though two of those were only a Cu precursor's own decomposition. The count stayed at 13 until more of nitrogen's steps were added, which made it 14, but that came after these results had been seen, so the gain is no test. It grew the metal in just 2 of 12 more that had been set aside as poorer tests. It grew a conducting nitride in 2 of 10 that did, and only from 450 °C. Of 28 that gave an oxide, another nitride or nothing, it wrongly grew the conductor in 11 (4 with that crowding), and nothing in 14. With O₂ or O₃ as the only co-reactant, all 12 processes of Co, Cu, Ni and W really gave oxides, but it gave the metal in 7. It was off by a mean 122 K (23% of the absolute temperature; +89 K with its sign) in 11 lowest reported temperatures of growth, most of all on the nitrides, against 79 K for guessing their median. In 11 temperatures of decomposition, many only bounds and none on Cu or Ni, it was off by 264 K (51%; +264 K), or 135 K (26%; +84 K) with graphite, against 66 K. Those figures count as 650 °C the 2 that didn't grow below that, and the 7 that didn't decompose (1 with graphite).", "Against the tabulated enthalpies of 26 whole reactions of 12 precursors (halides, carbonyls and RuO₄), for each molecule of precursor, the mean absolute error was 1.57 eV (47% of the mean size) in rev-vdW-DF2, 1.59 (47%) in r²SCAN+rVV10, 1.94 (57%) in optB88-vdW and 1.76 (52%) in RPBE. Every one was too far uphill in every method, so the methods' spread doesn't show this error. VASP repeated three of them in all but RPBE, and was a further 0.05 to 0.36 eV uphill (2% to 13% of the error). In rev-vdW-DF2, 93 differences between them of over 0.3 eV (5.1 on average) were 15% off, and 95% had the right sign. So rev-vdW-DF2 missed our pass mark (0.5 eV and 15%). For 3 that burn two precursors' ligands, the mean absolute error was 5.53 eV (8.9% of the mean size) in rev-vdW-DF2, 4.46 (7.1%) in r²SCAN+rVV10, 5.67 (9.1%) in optB88-vdW and 4.88 (7.8%) in RPBE. So rev-vdW-DF2 missed our pass mark (the same).", "Against 15 barriers of small molecules on Ru, Rh, Ir and NiAl, derived from measurements (three are those of functionals that match molecular beams, one of them RPBE), the mean absolute error was 0.41 eV (46% of the mean size) in rev-vdW-DF2, 0.50 (55%) in r²SCAN+rVV10, 0.35 (39%) in optB88-vdW and 0.16 (18%) in RPBE. On average rev-vdW-DF2 put the 7 from the gas 0.56 eV (77%) too low, the 5 splittings on the surface 0.29 eV (31%) too low and the 3 recombinations 0.28 eV (22%) too high. In rev-vdW-DF2, 29 differences between them of over 0.2 eV (0.87 on average) were 58% off, and 86% had the right sign. So rev-vdW-DF2 missed our pass mark (0.2 eV and 25%, with differences under 50% off and 85% right in sign). RPBE met it. Trends between faces are barely tested. No measured case had a halogen, a precursor or a large ligand, or was on Mo or a silicide.", "Against 9 binding energies of H, O and small molecules on Ru, Rh and Ir, derived from measurements, the mean absolute error was 0.33 eV (29% of the mean size) in rev-vdW-DF2, 0.49 (43%) in r²SCAN+rVV10, 0.33 (29%) in optB88-vdW and 0.29 (25%) in RPBE. In rev-vdW-DF2, all of them were too strong. RPBE's error is mostly that of NH₃ and two alkanes, which it binds too weakly or not at all. In rev-vdW-DF2, 7 differences between them of over 0.2 eV (0.61 on average) were 25% off, and 100% had the right sign. So rev-vdW-DF2 missed our pass mark (0.2 eV and 25%, with differences under 50% off and 85% right in sign). Trends between faces are barely tested. No measured case had a halogen, a precursor or a large ligand, or was on Mo or a compound."], "this_network": {"fragments": 88, "steps": {"with a saddle": 122, "with no saddle on their lowest proposed path": 1, "with an estimated top": 1}, "layers": 16}, "how_steps_are_given": "Each functional's list is the reaction energy and the barrier (electronic, in eV), and log10 of the rate constant per second at 200, 300 and 400 °C. All are for the bare face, and count from reactants that lie apart, so crowding changes them. A rate is the constant times each reactant's coverage, and a landing's is for one site at its dose's pressure. The bonds and the prefactor are rev-vdW-DF2's, and the prefactor goes with the electronic barrier at 300 °C. The lists of fastest steps rank only scissions, chosen transfers and desorption, and not additions or most other reverse steps, which may be faster.", "cycle": {"simulation": "rev-vdW-DF2's at 400 °C", "outcome": "no growth of NiSi, with solid Si3N4 favoured", "route": "A closed route for one unit of film, which doesn't run at any useful rate. It's pieced together from the commonest steps in any of that simulation's cycles, with a preference for taking up a co-reactant and for ordinary by-products.", "net": {"reaction": "Ni(iPr-amd)2(g) + SiH4(g) → NiSi(s) + 2 CH3CH(CH3)NCHCH3(g) + 2 CH3CN(g) + C2H4(g) + 3 H2(g)", "electronic energy, and free energy at 200, 300 and 400 °C with each gas at 1 bar, in eV": {"rev-vdW-DF2": [2.01, -3.13, -4.05, -4.98], "r²SCAN+rVV10": [2.55, -2.59, -3.51, -4.44], "optB88-vdW": [2.16, -2.98, -3.9, -4.83], "RPBE": [0.4, -4.73, -5.66, -6.58]}, "agreement": "The functionals agree on the sign at 300 °C, where they differ by up to 2.15 eV, or 50% of its mean size.", "by_other_methods": {"about": "Enthalpy at 298 K, partly from measurement. The gases and the solid's free atoms are in each method, in Gaussians, with rev-vdW-DF2's vibrations. The atoms condense by their elements' measured enthalpies of sublimation (CRC Handbook, 2000), and a compound forms from its elements in rev-vdW-DF2. It has no spin–orbit coupling, whose lowering of a heavy atom would put deposition further downhill. No rate or simulation uses it. Against the tabulated enthalpies of 12 reductions of gaseous halides and oxides by H₂, the mean absolute error was 0.46 eV (20% of the mean size) in ωB97M-V, 0.55 (23%) in ωB97M(2) and 0.35 (15%) in CCSD(T). So ωB97M-V missed our pass mark (0.5 eV and 15%). On the 26 reactions by which the slabs' methods were checked, the mean absolute error was 0.72 eV (21% of the mean size) in ωB97M-V, 0.85 (25%) in ωB97M(2) and 0.32 (9.4%) in CCSD(T). On the 3 that burn ligands, the mean absolute error was 1.68 eV (2.7% of the mean size) in ωB97M-V, 1.68 (2.7%) in ωB97M(2) and 0.32 (2.1%) in CCSD(T) (on the 1 that gave a value). No scored case had Rh or Ir. The double hybrid ωB97M(2) can break down on Ni and Co complexes: it gives 4.0 eV for Ni(CO)4 → Ni + 4 CO, over twice CCSD(T)'s 1.9. No scored case had Co.", "enthalpy_at_25_°C_eV": {"ωB97M-V": 1.29, "ωB97M(2)": 1.46}}}, "doses": [{"dose": "Ni(iPr-amd)2", "sum": "Ni(iPr-amd)2(g) + Si* → NiSi(s) + 2 CH3CH(CH3)NCHCH3(g) + 2 CH3CN(g) + C2H4(g) + H2(g)", "steps": [{"step": "Ni(iPr-amd)2(g) → Ni(iPr-amd)2*", "rev-vdW-DF2": [-4.24, 0.0, 3.6, 3.6, 3.6], "r²SCAN+rVV10": [-4.64, 0.0, 3.6, 3.6, 3.6], "optB88-vdW": [-4.41, 0.0, 3.6, 3.6, 3.6], "RPBE": [0.0, 0.4, -0.7, -1.4]}, {"step": "Ni(iPr-amd)2* → Ni(iPr-amd)* + iPr-amd*", "rev-vdW-DF2": [-2.22, 0.11, 10.6, 10.8, 11.0], "r²SCAN+rVV10": [-2.45, 0.02, 11.6, 11.7, 11.7], "optB88-vdW": [-1.96, 0.29, 8.6, 9.2, 9.6], "RPBE": [0.0, 13.0, 12.9, 12.8], "bonds_at_the_saddle": "Ni–N 2.11 Å", "log10_prefactor": 11.8}, {"step": "Ni(iPr-amd)* → Ni* + iPr-amd*", "rev-vdW-DF2": [-0.06, 2.6, 4.4, 5.6], "r²SCAN+rVV10": [-0.13, 1.1, 1.3, 3.3, 4.7], "optB88-vdW": [-0.14, 0.87, 3.7, 5.3, 6.4], "RPBE": [-0.5, 1.9, 3.5], "bonds_at_the_saddle": "Ni–N 3.81 Å", "log10_prefactor": 13.0}, {"step": "iPr-amd* → CH3CH(CH3)NCCH3* + CH3CH(CH3)N*", "times": "2", "rev-vdW-DF2": [-0.78, 0.8, 4.7, 6.1, 7.1], "r²SCAN+rVV10": [-0.92, 0.81, 4.6, 6.0, 7.0], "optB88-vdW": [-0.82, 5.2, 6.5, 7.4], "RPBE": [-0.73, 0.94, 3.2, 4.8, 6.0], "bonds_at_the_saddle": "C–N 2.13 Å", "log10_prefactor": 13.1}, {"step": "CH3CH(CH3)N* → CH3C(CH3)N* + H*", "times": "2", "rev-vdW-DF2": [0.19, 1.03, 3.7, 5.3, 6.4], "r²SCAN+rVV10": [0.14, 1.08, 3.0, 4.8, 6.0], "optB88-vdW": [0.19, 1.03, 3.6, 5.2, 6.4], "RPBE": [0.1, 1.08, 3.0, 4.8, 6.0], "bonds_at_the_saddle": "C–H 1.61 Å", "log10_prefactor": 14.3}, {"step": "CH3C(CH3)N* → CH3C(CH2)N* + H*", "times": "2", "rev-vdW-DF2": [-0.14, 0.78, 5.1, 6.3, 7.1], "r²SCAN+rVV10": [-0.32, 0.79, 5.1, 6.2, 7.1], "optB88-vdW": [-0.12, 0.79, 5.0, 6.2, 7.0], "RPBE": [0.2, 0.99, 3.0, 4.5, 5.6], "bonds_at_the_saddle": "C–H 1.58 Å", "log10_prefactor": 13.2}, {"step": "CH3C(CH2)N* → CH3C(CH)N* + H*", "times": "2", "rev-vdW-DF2": [0.14, 1.15, 2.3, 4.3, 5.6], "r²SCAN+rVV10": [0.01, 1.0, 3.2, 4.7], "optB88-vdW": [0.17, 1.23, 1.5, 3.6, 5.0], "RPBE": [0.19, 1.23, 1.5, 3.6, 5.0], "bonds_at_the_saddle": "C–H 1.80 Å", "log10_prefactor": 14.4}, {"step": "CH3CH(CH3)NCCH3* + H* → CH3CH(CH3)NCHCH3*", "times": "2", "rev-vdW-DF2": [0.01, 5.2, 6.5, 7.5], "r²SCAN+rVV10": [0.09, 0.85, 4.2, 5.7, 6.7], "optB88-vdW": [0.04, 0.79, 4.8, 6.2, 7.2], "RPBE": [0.01, 0.8, 4.7, 6.1, 7.1], "bonds_at_the_saddle": "C–H 1.82 Å", "log10_prefactor": 13.1}, {"step": "CH3CH(CH3)NCHCH3* → CH3CH(CH3)NCHCH3(g)", "times": "2", "rev-vdW-DF2": [2.2, 2.2, -3.6, 0.3, 3.1], "r²SCAN+rVV10": [2.57, 2.57, -7.6, -3.0, 0.3], "optB88-vdW": [2.23, 2.23, -3.9, 0.0, 2.8], "RPBE": [0.8, 0.8, 11.3, 12.6, 13.1], "log10_prefactor": 19.7}, {"step": "CH3C(CH)N* → CH3CN* + CH*", "times": "2", "rev-vdW-DF2": [0.09, 1.28, 0.0, 2.3, 3.9], "r²SCAN+rVV10": [-0.02, 1.32, -0.5, 1.9, 3.6], "optB88-vdW": [0.05, 1.3, -0.2, 2.1, 3.8], "RPBE": [-0.05, 1.28, 0.0, 2.3, 3.9], "bonds_at_the_saddle": "C–C 2.10 Å", "log10_prefactor": 13.6}, {"step": "CH3CN* → CH3CN(g)", "times": "2", "rev-vdW-DF2": [1.73, 1.73, -0.9, 2.1, 4.3], "r²SCAN+rVV10": [2.02, 2.02, -3.9, -0.3, 2.2], "optB88-vdW": [1.73, 1.73, -0.9, 2.2, 4.3], "RPBE": [0.99, 0.99, 6.9, 8.6, 9.8], "log10_prefactor": 17.4}, {"step": "2 CH* → C2H2*", "rev-vdW-DF2": [-0.01, 1.12, 0.7, 2.8, 4.3], "r²SCAN+rVV10": [0.09, 1.3, -1.2, 1.2, 2.9], "optB88-vdW": [0.01, 1.17, 0.2, 2.3, 3.9], "RPBE": [-0.07, 1.12, 0.7, 2.8, 4.3], "bonds_at_the_saddle": "C–C 2.19 Å", "log10_prefactor": 12.6}, {"step": "C2H2* + H* → CH2CH*", "rev-vdW-DF2": [0.05, 0.82, 4.9, 6.3, 7.3], "r²SCAN+rVV10": [0.13, 0.94, 3.6, 5.2, 6.4], "optB88-vdW": [0.07, 0.84, 4.6, 6.1, 7.1], "RPBE": [0.04, 0.83, 4.7, 6.2, 7.2], "bonds_at_the_saddle": "C–H 1.55 Å", "log10_prefactor": 13.5}, {"step": "CH2CH* + H* → C2H4*", "rev-vdW-DF2": [-0.5, 0.58, 6.6, 7.7, 8.4], "r²SCAN+rVV10": [-0.42, 0.7, 5.3, 6.6, 7.5], "optB88-vdW": [-0.53, 0.61, 6.2, 7.4, 8.2], "RPBE": [-0.61, 0.57, 6.7, 7.8, 8.5], "bonds_at_the_saddle": "C–H 1.78 Å", "log10_prefactor": 12.8}, {"step": "C2H4* → C2H4(g)", "rev-vdW-DF2": [1.96, 1.96, -2.9, 0.6, 3.0], "r²SCAN+rVV10": [2.32, 2.32, -6.8, -2.6, 0.3], "optB88-vdW": [1.93, 1.93, -2.6, 0.9, 3.3], "RPBE": [4.5, 6.7, 8.2], "log10_prefactor": 17.8}, {"step": "2 H* → H2*", "rev-vdW-DF2": [0.8, 1.15, 1.7, 3.8, 5.2], "r²SCAN+rVV10": [1.01, 1.35, -0.4, 2.0, 3.7], "optB88-vdW": [0.84, 1.24, 0.8, 3.0, 4.6], "RPBE": [0.77, 1.17, 1.5, 3.6, 5.1], "bonds_at_the_saddle": "H–H 1.38 Å", "log10_prefactor": 13.9}, {"step": "H2* → H2(g)", "rev-vdW-DF2": [0.1, 0.1, 13.0, 13.1, 13.1], "r²SCAN+rVV10": [0.2, 0.2, 13.0, 13.1, 13.1], "optB88-vdW": [0.05, 0.05, 13.0, 13.1, 13.1], "RPBE": [-0.11, 0.0, 13.0, 13.1, 13.1], "log10_prefactor": 13.9}, {"step": "Ni* → Ni(s)", "reaction_energy_eV": {"rev-vdW-DF2": 0.43, "r²SCAN+rVV10": 0.46, "optB88-vdW": 0.39, "RPBE": 0.47}}, {"step": "3/2 Ni(s) + Si* → 1/2 Ni3Si2(s)", "times": "2/3", "reaction_energy_eV": {"rev-vdW-DF2": -0.99, "r²SCAN+rVV10": -0.96, "optB88-vdW": -0.93, "RPBE": -0.96}}, {"step": "Ni3Si2(s) + Si* → 3 NiSi(s)", "times": "1/3", "reaction_energy_eV": {"rev-vdW-DF2": -0.16, "r²SCAN+rVV10": -0.03, "RPBE": -0.08}}]}, {"dose": "SiH4", "sum": "SiH4(g) → 2 H2(g) + Si*", "steps": [{"step": "SiH4(g) → SiH4*", "rev-vdW-DF2": [-0.81, 0.0, 5.2, 5.1, 5.1], "r²SCAN+rVV10": [-0.99, 0.0, 5.2, 5.1, 5.1], "optB88-vdW": [-0.69, 0.0, 5.2, 5.1, 5.1], "RPBE": [0.0, 4.2, 3.9, 3.8]}, {"step": "SiH4* → SiH3* + H*", "rev-vdW-DF2": [-0.53, 0.13, 12.1, 12.3, 12.4], "r²SCAN+rVV10": [-0.65, 0.18, 11.6, 11.9, 12.1], "optB88-vdW": [-0.56, 0.14, 12.0, 12.2, 12.4], "RPBE": [-0.51, 0.16, 11.8, 12.0, 12.2], "bonds_at_the_saddle": "Si–H 2.22 Å", "log10_prefactor": 13.5}, {"step": "SiH3* → SiH2* + H*", "rev-vdW-DF2": [-0.71, 8.7, 9.4, 9.8], "r²SCAN+rVV10": [-0.95, 0.38, 9.1, 9.7, 10.1], "optB88-vdW": [-0.67, 0.48, 8.0, 8.8, 9.3], "RPBE": [-0.66, 0.47, 8.0, 8.8, 9.4], "bonds_at_the_saddle": "Si–H 2.10 Å", "log10_prefactor": 13.0}, {"step": "SiH2* → SiH* + H*", "rev-vdW-DF2": [-0.16, 0.15, 11.5, 11.7, 11.9], "r²SCAN+rVV10": [-0.13, 0.18, 11.1, 11.4, 11.6], "optB88-vdW": [-0.15, 0.17, 11.3, 11.5, 11.7], "RPBE": [-0.17, 0.16, 11.4, 11.6, 11.8], "bonds_at_the_saddle": "Si–H 1.89 Å", "log10_prefactor": 13.0}, {"step": "SiH* → Si* + H*", "rev-vdW-DF2": [-0.1, 0.12, 11.7, 11.8, 12.0], "r²SCAN+rVV10": [-0.2, 0.1, 11.9, 12.0, 12.1], "optB88-vdW": [-0.05, 0.16, 11.3, 11.5, 11.7], "RPBE": [-0.04, 0.22, 10.6, 10.9, 11.2], "bonds_at_the_saddle": "Si–H 1.96 Å", "log10_prefactor": 12.9}, {"step": "2 H* → H2*", "times": "2", "values": "as above"}, {"step": "H2* → H2(g)", "times": "2", "values": "as above"}]}]}, "competing_reactions": {"fastest_steps_of_each_reactant_and_ligand": {"Ni(iPr-amd)2*": [{"step": "Ni(iPr-amd)2* → Ni(iPr-amd)* + iPr-amd*", "values": "as above"}, {"step": "Ni(iPr-amd)2* + H* → Ni(iPr-amd)* + HiPr-amd*", "note": "Its top isn't a converged saddle, but is held where a learned potential's was.", "rev-vdW-DF2": [-1.85, 0.66, 5.2, 6.4, 7.3], "r²SCAN+rVV10": [-1.99, 0.66, 5.3, 6.4, 7.3], "optB88-vdW": [-1.57, 0.96, 2.0, 3.8, 5.0], "RPBE": [0.4, 8.0, 8.7, 9.2], "log10_prefactor": 12.2}, {"step": "Ni(iPr-amd)2* → Ni(CH3CH(CH2)NC(CH3)NCH(CH3)CH3)(iPr-amd)* + H*", "rev-vdW-DF2": [-0.95, 0.97, 3.5, 5.1, 6.3], "r²SCAN+rVV10": [-1.22, 0.93, 4.0, 5.5, 6.6], "optB88-vdW": [-0.81, 1.21, 1.0, 3.0, 4.5], "RPBE": [5.8, 7.0, 7.9], "bonds_at_the_saddle": "C–H 1.64 Å", "log10_prefactor": 13.7}, {"step": "Ni(iPr-amd)2* → Ni(iPr-amd)2(g)", "rev-vdW-DF2": [4.24, 4.24, -22.2, -14.4, -8.9], "r²SCAN+rVV10": [4.64, 4.64, -26.4, -17.9, -11.9], "optB88-vdW": [4.41, 4.41, -24.0, -15.9, -10.2], "RPBE": [13.0, 13.1, 13.1], "log10_prefactor": 22.9}], "SiH4*": [{"step": "SiH4* → SiH3* + H*", "values": "as above"}, {"step": "SiH4* → SiH4(g)", "rev-vdW-DF2": [0.81, 0.81, 7.8, 9.2, 10.1], "r²SCAN+rVV10": [0.99, 0.99, 5.8, 7.6, 8.8], "optB88-vdW": [0.69, 0.69, 9.0, 10.2, 11.0], "RPBE": [13.0, 13.1, 13.1], "log10_prefactor": 16.2}], "iPr-amd*": [{"step": "iPr-amd* → CH3CH(CH3)NCCH3* + CH3CH(CH3)N*", "values": "as above"}, {"step": "iPr-amd* → CH3CH(CH2)NC(CH3)NCH(CH3)CH3* + H*", "rev-vdW-DF2": [-0.49, 0.99, 3.1, 4.7, 5.9], "r²SCAN+rVV10": [-0.66, 1.0, 3.0, 4.6, 5.8], "optB88-vdW": [-0.45, 1.09, 2.1, 3.8, 5.1], "RPBE": [-0.5, 1.13, 1.7, 3.5, 4.8], "bonds_at_the_saddle": "C–H 1.67 Å", "log10_prefactor": 13.4}]}, "the_precursor_alone": {"about": "One dose and purge of the precursor on the clean face at 400 °C, in rev-vdW-DF2's simulation.", "gases_given_off_less_taken_up_per_nm2": {"H2(g)": 7.6, "Ni(iPr-amd)2(g)": -2.6, "CH3CH(CH3)NCHCH3(g)": 1.8, "CH3CCH(g)": 1.3, "CH3CN(g)": 1.2, "CH3CH(CH3)NCCH2(g)": 0.76}, "left_on_each_nm2": {"N*": 3.2, "CH2CCH*": 2.6, "SiN(C(CH3)(NCH(CH3)2))(CH(CH3)2)*": 1.6, "Si*": 0.79, "Ni*": 0.48}, "one_of_its_routes": "5 NiSi(s) + Ni(iPr-amd)2(g) → 3 Ni2Si(s) + 2 SiN(C(CH3)(NCH(CH3)2))(CH(CH3)2)*", "steps": [{"step": "Ni(iPr-amd)2(g) → Ni(iPr-amd)2*", "values": "as above"}, {"step": "Ni(iPr-amd)2* → Ni(iPr-amd)* + iPr-amd*", "values": "as above"}, {"step": "Ni(iPr-amd)* → Ni* + iPr-amd*", "values": "as above"}, {"step": "Ni* → Ni(s)", "values": "as above"}, {"step": "2 NiSi(s) → Ni2Si(s) + Si*", "times": "5/2", "reaction_energy_eV": {"rev-vdW-DF2": 0.1, "r²SCAN+rVV10": 0.01, "optB88-vdW": 0.14, "RPBE": 0.05}}, {"step": "iPr-amd* + Si* → SiN(C(CH3)(NCH(CH3)2))(CH(CH3)2)*", "times": "2", "rev-vdW-DF2": [0.24, 4.3, 5.7, 6.7], "r²SCAN+rVV10": [0.35, 0.8, 3.8, 5.3, 6.3], "optB88-vdW": [0.3, 0.89, 2.8, 4.5, 5.6], "RPBE": [0.3, 9.1, 9.7, 10.1], "bonds_at_the_saddle": "N–Si 2.23 Å", "log10_prefactor": 12.3}, {"step": "1/2 Ni(s) + Si* → 1/2 NiSi2(s)", "times": "2", "reaction_energy_eV": {"rev-vdW-DF2": -0.22, "r²SCAN+rVV10": -0.22, "optB88-vdW": -0.22, "RPBE": -0.21}}, {"step": "2/3 NiSi2(s) → 1/3 Ni2Si(s) + Si*", "times": "3/2", "reaction_energy_eV": {"rev-vdW-DF2": -0.15, "r²SCAN+rVV10": -0.14, "optB88-vdW": -0.12, "RPBE": -0.15}}]}, "by_thermodynamics": {"about": "Each reactant's most favourable overall reaction by itself or with the film, whatever its rate, among the calculated solids and this network's gases, by rev-vdW-DF2's free energy at 300 °C.", "Ni(iPr-amd)2": {"reaction": "39 NiSi(s) + Ni(iPr-amd)2(g) → 20 Ni2Si(s) + Si3N4(s) + 16 SiC(s) + 17 H2(g)", "electronic energy, and free energy at 200, 300 and 400 °C with each gas at 1 bar, in eV": {"rev-vdW-DF2": [-6.09, -18.01, -19.75, -21.46], "r²SCAN+rVV10": [-8.23, -20.15, -21.89, -23.6], "optB88-vdW": [-7.75, -19.67, -21.41, -23.12], "RPBE": [-1.2, -13.12, -14.86, -16.57]}, "agreement": "The functionals agree on the sign at 300 °C, where they differ by up to 7.03 eV, or 36% of its mean size."}, "SiH4": {"reaction": "NiSi(s) + SiH4(g) → NiSi2(s) + 2 H2(g)", "electronic energy, and free energy at 200, 300 and 400 °C with each gas at 1 bar, in eV": {"rev-vdW-DF2": [-0.85, -0.95], "r²SCAN+rVV10": [-0.29, -0.81, -0.91, -1.01], "optB88-vdW": [-0.08, -0.61, -0.7, -0.8], "RPBE": [-0.02, -0.54, -0.64, -0.74]}}}, "decomposition_in_the_gas": {"method": "Single points in Gaussian bases in our DFT code, on PBE0-D3(BJ) structures, for the single steps that a search with the learned potential OrbMol-v2 found likeliest. Saddles have transition-state theory's rates, and bonds that break without one a ceiling, from rejoining at every collision. The rates are for 10 Pa of the vapour in 100 Pa of N2, and are forward ones alone, so less is lost where the products rejoin. Surfaces, chains and routes of several steps aren't counted, and can be far faster. Against 5 measured rates of silanes' and aluminium alkyls' eliminations at high pressure, the rates were off by a mean factor of 18.1 in ωB97M-V, 19.8 in PBE0-D3(BJ) and 86.0 in r²SCAN-D4. As free-energy barriers, in ωB97M-V, 8 differences between them of over 0.2 eV (0.68 on average) were 29% off, and 100% had the right sign. So ωB97M-V missed our pass mark (tenfold, with differences under 50% off and 85% right in sign). No transition metal's rate was checked, nor the slowing at low pressure. These rates aren't in the simulation.", "Ni(iPr-amd)2": {"no_result": "It isn't given here."}, "SiH4": {"fastest_at_400_°C": "SiH4 → SiH2 + H2", "doubts": ["This molecule is one of the check's. At 837 °C and high pressure, ωB97M-V's rate for single molecules is 7.4 times too slow."], "log10 of the calculated channels' forward rate per second at 200, 300 and 400 °C": {"ωB97M-V": [-13.9, -9.4, -6.3], "PBE0-D3(BJ)": [-14.8, -10.2, -6.9], "r²SCAN-D4": [-15.2, -10.5, -7.2], "ωB97M(2)": [-14.9, -10.2, -7.0], "CCSD(T)": [-14.4, -9.8, -6.7]}}}}, "simulated_growth": {"about": "Simulated every 25 °C. Growth is the metal's atoms a nm² in the last cycle, and counts from 0.15. It's unlimited, as in chemical vapour deposition, if it's over 30 or if a dose of the precursor by itself still deposits over a quarter as much after 200 to 1,900 s of it, on the shared steps, which lack any traps or routes that this cycle's add. That deposit may then still be changing, by tenfold or more. What one reactant deposits otherwise is named at about that share, and etching is a net loss of the metal. Such rates assume an endless supply of gas. Self-limited growth needn't be saturated, since the cycle may clear the residues that stop a reactant by itself. A window is where growth is self-limited, the metal's share of the deposit is within 9 at.% of the film's, the precursor doesn't go on depositing with its residues, and no foreign solid is named. One is named only if it's favoured at the end of every dose (in unlimited growth, of the precursor's), among the elements and the incomplete set of compounds, nearly all binary, that were calculated. The face also has to hold over one atom a nm² of each of its foreign elements, even if only in whole ligands, so a solid may be favoured within a window too. Of several, the one that gains most for each of its atoms is named, though another may be more stable. Wherever growth passed those tests as self-limited, up to five cycles were also run with the precursor's dose 100 times as long, and likewise with that of any co-reactant with Al or Zn. The precursor's part of a deposit is its metal, and that co-reactant's is all the rest. Unless that part was then under 4.5 atoms a nm², or under 7.5 times the usual growth, whole runs followed with the dose 10 and 100 times as long, and one that swings gives its mean. A rise from one length to the next is steep if each usual dose's length adds over 0.15 atoms a nm², and over a quarter of the usual growth. Growth doesn't count as self-limited where that part passes 45 atoms a nm² (80 for the precursor on a metal, with a co-reactant of Si or B, or with one of Al or Zn where the precursor alone deposits under 0.15) with or after a steep rise, even if it then levels off. Where the hundredfold dose gave under 45, but over 13.5 and over 22.5 times the usual growth, a dose 1,000 times as long was run too, which counts only if its own rise is steep. All those runs start from the clean face, which a longer dose can poison sooner, so a rise can be missed. The amounts are given up to 400 °C, and not for the further runs. All four functionals put every checked deposition from a halide, a carbonyl or RuO4 too far uphill, by about half of its enthalpy's mean size, so a lack of growth, or etching, may be false even where they agree.", "doubt": "Any metal from the precursor by itself grows at this compound face's rates, though it would soon cover the face, so such growth may be false. As the precursor lands, a ligand already lets go of much of its hold on the metal, so its binding includes that, and its first barriers aren't those of the whole molecule. Whether a search finds such a form is partly chance, and can make similar precursors' binding differ by over 2 eV. The precursor's carbon has no sink in the model's main runs, so any that stays shuts the face, and limits the growth by assumption. A lack of deposition by the precursor alone, or a window's upper end, is therefore no sign that it's stable. In the other limit, if its carbon can also become graphite with no barrier, which may be too easy, the precursor alone still stops up to 650 °C in rev-vdW-DF2. Other residues, or fragments that don't reach bare C, can still shut the face, so that is no sign of stability either. Near or below the simulated amounts of N*, DFT's layers rebuild the face or react, so their saturation is unsure, and a real face may go on reacting.", "rev-vdW-DF2": {"outcomes": {"50 to 75 °C": "no growth of NiSi, with solid Si3N4 favoured", "100 to 200 °C": "no growth of NiSi, with solid C favoured", "225 to 600 °C": "no growth of NiSi, with solid Si3N4 favoured", "625 to 650 °C": "unlimited growth, off the film's composition, with solid Si3N4 favoured"}, "°C": [100, 150, 200, 250, 300, 350, 400], "Ni in a cycle": [0, 0, 0, 0.0069, 0, 0, 0], "Si in a cycle": [0, 0, 0, 0.014, 0, 0, 0], "Ni from the precursor alone, with no sink for its carbon": [0, 0, 0, 0, 0, 0, 0], "Ni from the precursor alone, if its residues can form solids, and its carbon graphite, with no barrier": [0, 0, 0, 0, 0, 0, 0], "still_changing_in_the_last_cycle": "225 °C", "C left in broken ligands by its first dose": [27, 27, 27, 27, 23, 23, 21], "at_400_°C_where_the_cycles_give_no_growth": {"left_on_each_nm2": {"Si*": 16, "N*": 7.0}, "most_limiting_step": "None was found within a few cycles, but making 2 N* → N2* ten times faster both ways helps later. Over the last 20 of 200 more cycles the mean growth is 8.2e-05 with that haste, and 2e-05 without. No other step was followed so long."}}, "r²SCAN+rVV10": {"outcomes": {"50 to 150 °C": "no growth of NiSi, with solid Si3N4 favoured", "175 to 200 °C": "no growth of NiSi, with solid SiC favoured", "225 to 625 °C": "no growth of NiSi, with solid Si3N4 favoured", "650 °C": "unlimited growth, off the film's composition, with solid Si3N4 favoured"}, "°C": [100, 150, 200, 250, 300, 350, 400], "Ni in a cycle": [0, 0, 0, 0, 0, 0.0058, 0], "Si in a cycle": [0, 0, 0, 0, 0, 0.012, 0.0074], "Ni from the precursor alone, with no sink for its carbon": [0.02, 0, 0, 0, 0, 0, 0], "Ni from the precursor alone, if its residues can form solids, and its carbon graphite, with no barrier": [0.02, 0, 0, 0, 0, 0, 0], "still_changing_in_the_last_cycle": "75 and 375 to 425 °C", "C left in broken ligands by its first dose": [16, 27, 27, 27, 27, 24, 24], "at_400_°C_where_the_cycles_give_no_growth": {"left_on_each_nm2": {"Si*": 16, "CH2CCH*": 0.088}, "most_limiting_step": "The face is still slowly filling with N, of which the doses remove less than they bring."}}, "optB88-vdW": {"outcomes": {"50 to 150 °C": "no growth of NiSi, with solid Si3N4 favoured", "175 to 200 °C": "no growth of NiSi, with solid C favoured", "225 to 650 °C": "no growth of NiSi, with solid Si3N4 favoured"}, "°C": [100, 150, 200, 250, 300, 350, 400], "Ni in a cycle": [0, 0, 0, 0.0053, 0, 0, 0], "Si in a cycle": [0, 0, 0, 0.011, 0, 0, 0], "Ni from the precursor alone, with no sink for its carbon": [0, 0, 0, 0.0053, 0, 0, 0], "Ni from the precursor alone, if its residues can form solids, and its carbon graphite, with no barrier": [0, 0, 0, 0, 0, 0, 0], "still_changing_in_the_last_cycle": "250 °C", "C left in broken ligands by its first dose": [27, 27, 27, 27, 22, 16, 15], "at_400_°C_where_the_cycles_give_no_growth": {"left_on_each_nm2": {"Si*": 16, "N*": 7.0}}}, "RPBE": {"°C": [100, 150, 200, 250, 300, 350, 400], "Ni in a cycle": [0, 0.0084, 0.049, 0, 0, 0.0062], "Si in a cycle": [0.005, 0.017, 0.098, 0.006, 0.0084, 0.012], "Ni from the precursor alone, with no sink for its carbon": [0, 0.026, 0, 0, 0], "Ni from the precursor alone, if its residues can form solids, and its carbon graphite, with no barrier": [0, 0, 0.022, 0, 0, 0], "atoms a nm² in a cycle with longer doses of Ni(iPr-amd)2": {"225 °C, where a longer dose's amounts are still changing": {"times as long": [1, 10, 100], "Ni": [0.2, 0.65, 5.5], "Si": [1.3, 11]}}, "still_changing_in_the_last_cycle": "125 and 225 to 300 °C", "earlier_cycles_that_did_grow_where_the_last_doesn't,_if_ten_or_more": {"200 °C": 61, "250 °C": 42, "275 °C": 21}, "C left in broken ligands by its first dose": [3.5, 0.53, 0.39, 0.26]}, "rev-vdW-DF2, if every adsorbate crowds every other": {"50 °C": "no growth of NiSi", "75 to 125 °C": "no growth of NiSi, with solid Si3N4 favoured", "150 to 200 °C": "no growth of NiSi", "225 °C": "no growth of NiSi, with solid SiC favoured", "250 to 275 °C": "no growth of NiSi, with solid C favoured", "300 to 650 °C": "no growth of NiSi"}}, "one_simulated_cycle": {"about": "Cycle 100 of rev-vdW-DF2's simulation at 400 °C, on each nm². Only the largest amounts are given.", "doses": [{"dose": "Ni(iPr-amd)2", "gases_given_off_less_taken_up": {}, "left_after_its_purge": {"Si*": 16, "N*": 7.0}, "change_in_solids": {}}, {"dose": "SiH4", "gases_given_off_less_taken_up": {}, "left_after_its_purge": {"Si*": 16, "N*": 7.0}, "change_in_solids": {}}]}, "simulated_window_up_to_400_°C": {"rev-vdW-DF2": "none", "r²SCAN+rVV10": "none", "optB88-vdW": "none", "RPBE": "none", "agreement": "No functional has one.", "rev-vdW-DF2, if every adsorbate crowds every other": "none", "self-limited growth, without the window's other conditions": {"rev-vdW-DF2": "none", "r²SCAN+rVV10": "none", "optB88-vdW": "none", "RPBE": "225 °C"}}}